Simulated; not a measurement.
{"formula": "LaPd2Sn2", "space_group": "P4/nmm", "property": "Bader charges", "method": {"name": "r²SCAN, with Bader's analysis of the density", "program": "our DFT code", "known_error": "In our tests on over 100 crystals, our DFT code's and VASP's mean charges of an element differed by 0.01 e in the median, and by about 0.3 e at most, in perchlorates, where our DFT code's match a calculation with all the electrons."}, "notes": ["Sites are numbered by element in the order of the structure's list, and are given only where an element's atoms differ by 0.05 e or more.", "A Bader charge is not an oxidation state: in a salt it's usually smaller, and in an alloy it also counts how the atoms share the space.", "Our own script averages the atoms' charges, and gives any maximum of the density on a bond between two like atoms of a non-metal or metalloid to those atoms.", "Electrons between the atoms, as in an electride, count as an atom's unless the density has a maximum there.", "The values leave out spin–orbit coupling."], "caution": "The crystal's structure or ground state is in some doubt; see the notes after the results.", "structure": {"origin_choice": 2, "cell": {"a": 4.626, "c": 10.638}, "sites": [["La", "2c", 0.25, 0.25, 0.244], ["Pd", "2a", 0.75, 0.25, 0], ["Pd", "2c", 0.25, 0.25, 0.6289], ["Sn", "2b", 0.75, 0.25, 0.5], ["Sn", "2c", 0.25, 0.25, 0.875]], "relaxed_in": "r²SCAN", "starting_structure": "a calculated one from the Open Quantum Materials Database"}, "values": {"mean_charges_e": {"La": 1.6, "Pd": -0.93, "Sn": 0.12}, "charges_of_unlike_sites_e": {"Pd1": -0.81, "Pd2": -1.04}, "mean_basin_volumes_Å3": {"La": 23.6, "Pd": 22.6, "Sn": 22.6}}, "ground_state": {"method": "r²SCAN", "program": "our DFT code", "energy_above_hull_meV_per_atom": 0, "magnetic_order": "none"}, "notes_on_the_results": {"notes": ["The remaining notes are on the crystal's structure and ground state.", "Learned potentials relaxed some other structures of this formula and put them higher, and DFT didn't calculate them, so one may still be lower."]}, "run_times": {"this_property": ["Our DFT code, r²SCAN single point with Bader charges (10 atoms, 384 k-points): 28 s on 4 vCPUs (AMD EPYC)."]}}